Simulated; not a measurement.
{"formula": "Ba2Sb3", "space_group": "Immm", "property": "electric field gradients and quadrupole couplings", "method": {"name": "r²SCAN+rVV10", "program": "dft", "known_error": "In our tests on 74 crystals, 83 quadrupole couplings of various elements lay typically 10% from the measured ones, and within 25% four times in five, though small ones can be far off."}, "notes": ["The gradients are for atoms at rest. Vzz is the tensor's principal value of largest size. A coupling is the size of eQVzz/h, for the isotope's tabulated quadrupole moment Q (Stone, IAEA, INDC(NDS)-0833, 2021). A site's number counts its element's sites in the structure's order.", "Spin–orbit coupling is left out, which can move the gradients at and beside Sb. In our tests it moved some heavy elements' by next to nothing, and Bi's in Bi₂Se₃ by over half."], "caution": "Some of these results are doubtful; see the notes after them.", "values": {"sites": {"Ba": {"Vzz_1e21_V_per_m2": 4.31, "asymmetry": 0.55, "isotope": "137Ba", "quadrupole_coupling_size_MHz": 24.6, "highest_NQR_line_MHz": 12.9}, "Sb1": {"Vzz_1e21_V_per_m2": -54.8, "asymmetry": 0.35, "Vzz_axis": "along c", "isotope": "121Sb", "quadrupole_coupling_size_MHz": 719, "highest_NQR_line_MHz": 211}, "Sb2": {"Vzz_1e21_V_per_m2": -35.6, "asymmetry": 0.9, "Vzz_axis": "along c", "isotope": "121Sb", "quadrupole_coupling_size_MHz": 467, "highest_NQR_line_MHz": 126}}}, "structure": {"cell": {"a": 4.636, "b": 7.645, "c": 10.079}, "sites": [["Ba", "4i", 0, 0, 0.275], ["Sb", "2b", 0, 0.5, 0.5], ["Sb", "4g", 0, 0.297, 0]], "relaxed_in": "r²SCAN+rVV10", "starting_structure": "a calculated one from the Alexandria database"}, "ground_state": {"method": "r²SCAN+rVV10", "program": "dft", "energy_above_hull_meV_per_atom": 39, "magnetic_order": "none"}, "notes_on_the_results": {"notes": ["By Löwdin's projections, Sb1's p orbital along the axis of Vzz holds 1.46 electrons, and the two across it 0.92 each on average; Sb2's p orbital along the axis of Vzz holds 1.43 electrons, and the two across it 1.07 each on average. These counts move charge from anions to cations, so they compare only between sites with like neighbours, and to about 0.03 electron. In our tests such counts followed large changes of a gradient, but not always those of about 10%.", "At Ba, a coarser mesh of k-points may change the gradient by up to a quarter, or by 0.04 × 10²¹ V/m² where it is small.", "Where the asymmetry is near 1, Vzz's sign and axis say little.", "The remaining notes are on the crystal's structure and ground state.", "The crystal lies 39 meV per atom above another structure of this formula, one from the Materials Project in space group P2_1/c."]}, "run_times": {"this_property": ["r²SCAN+rVV10 single point with electric field gradients, 2 runs (5 atoms): 5 s (1,215 k-points) and 12 s (2,304 k-points) on 16 vCPUs (AMD EPYC).", "r²SCAN+rVV10 single point (5 atoms, 540 k-points): 30 s on 4 vCPUs (Intel Xeon).", "Together these used 6.5 vCPU-minutes."]}}